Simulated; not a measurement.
{"formula": "MgPdTeO6", "space_group": "P-31c", "property": "large polarons", "method": {"name": "r²SCAN, by Fröhlich's model and Feynman's solution of it, from the band masses, the Born charges and the vibrations at Γ", "program": "dft", "known_error": "In our tests on six simple semiconductors and halides, the electrons' coupling lay within 20% of the value that follows from measurements in five (listed by Devreese, arXiv:cond-mat/0004497) and was half of it in CuCl (whose measured phonon we took from memory), and holes, edges of d or f bands and compounds of Pb, Bi or Po weren't tested."}, "notes": ["Spin–orbit coupling is left out. Where an edge is made of the levels of Te, other than s levels, it can change that carrier's mass severalfold, and the other values change with the mass.", "Masses are in electron masses, at the polar phonons' energy from each band edge, and α is the Fröhlich coupling. The model leaves out short-range forces, which can trap a carrier whatever its α.", "Here k is in the reciprocal vectors of the cell that is given.", "The remaining notes are on the crystal's structure and ground state.", "In our tests on compounds of Rh, Ir, Pd, Pt or Au with oxygen or a halogen, the gap in r²SCAN was typically 30 to 50% narrower than HSE06's, which may itself be too wide."], "caution": "Some of these results are doubtful; see the notes after them.", "values": {"electron_frohlich_coupling": 2.39, "electron_polaron_binding_meV": 157, "electron_polaron_mass_m_e": 5.2, "hole_frohlich_coupling": 3.37, "hole_polaron_binding_meV": 232, "hole_polaron_mass_m_e": 9.8, "mean_longitudinal_polar_phonon_meV": 64}, "structure": {"cell": {"a": 5.081, "c": 9.034}, "sites": [["Mg", "2b", 0, 0, 0], ["Pd", "2c", "1/3", "2/3", 0.25], ["Te", "2d", "2/3", "1/3", 0.25], ["O", "12i", 0.0089, 0.3551, 0.6326]], "relaxed_in": "r²SCAN", "starting_structure": "a calculated one from the Alexandria database"}, "ground_state": {"method": "r²SCAN", "program": "dft", "energy_above_hull_meV_per_atom": 0, "magnetic_order": "none"}, "notes_on_the_results": {"notes": ["ε∞ is 5.04 and ε₀ is 10.4, and 1/ε∞ − 1/ε₀, as a mean over directions, is 0.105. The longitudinal polar modes that screen most lie between 36 and 88 meV.", "Electrons, at a point near k = (0.22, 0.22, 0.41): the conductivity mass is 3.2, and α uses ⟨√m⟩² = 2.3. Summed over the polar modes, α is 2.39, and with a mean phonon of 64 meV the length √(ħ/2mω) is 5.1 Å. The polaron is bound by 157 meV, and its mass is 5.2. By direction and band, the masses run from about 1.3 to 4.2 or more, so one mass stands for them only roughly. So heavy a carrier, with so short a length, may really be a small polaron, which this model doesn't describe.", "Holes, at a point near k = (0.55, −0.27, 0.41): the conductivity mass is 3.5, and α uses ⟨√m⟩² = 5.2. Summed over the polar modes, α is 3.37, and with a mean phonon of 66 meV the length √(ħ/2mω) is 3.3 Å. The polaron is bound by 232 meV, and its mass is 9.8. With the band's anisotropy, the coupling adds to the polaron's mass, to first order, as α = 4.62 would in a round band. By direction and band, the masses run from about 1.7 to 25 or more, so one mass stands for them only roughly. So heavy a carrier, with so short a length, may really be a small polaron, which this model doesn't describe.", "Each band within 0.12 eV of an edge is calculated out to 0.4 Å⁻¹ from it, and interpolated smoothly between the calculated directions. The conductivity mass is from the carriers' mean squared speed in those bands, by Boltzmann's weights. Their kT is set to two fifths of the phonons' energy, so that a parabolic band's current would be carried at that energy.", "For the coupling and the range of masses, a band is taken as a parabola in each direction, which understates α and the polaron's mass where it flattens further out. Where it doesn't reach the phonons' energy, the parabola is fitted where it comes nearest to that, and is rough. In the coupling, a split-off band counts by its Boltzmann factor at 300 K, or is left out if it's over 0.04 eV away and flat in some direction. A polaron's mass is the conductivity mass times the factor that Feynman's whole solution gives for the ellipsoid that best fits its band."]}, "run_times": {"this_property": ["r²SCAN DFPT Γ-point phonons, permittivity and Born charges with their ground state (18 atoms, 75 k-points, further k-points of its own for the field's response): 45 s on 16 vCPUs (AMD EPYC).", "r²SCAN single point with band energies, 2 runs (18 atoms, 48 k-points, bands at 197 k-points): 15 to 26 s each on 16 vCPUs.", "r²SCAN single point with band energies (18 atoms, 48 k-points, bands at 197 k-points): 34 s on 4 vCPUs (Intel Xeon).", "Together these used 25 vCPU-minutes."]}}